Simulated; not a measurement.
{"material": "amorphous SiO₂/largely crystalline HfO₂ with an oxide layer of 50% Nd and 50% P", "family": "dipole layers between amorphous silica and largely crystalline hafnia", "design": {"dopant": "Nd", "codopant": "P", "share": 50}, "added_cations_1e14_per_cm2": {"Nd": 3.63, "P": 3.63}, "method": "Learned potentials made this structure. NEP89 quenched the two films, and PET-MAD relaxed them, and then, with every mass set to 25 u, melted the middle of the stack at 5000 K, held it at 3200 K for 4.5 ps, cooled it to 1400 K in 9 ps and then to 100 K, and relaxed it. r²SCAN in our DFT code at 500 eV (PAW, Γ point, dipole correction) then relaxed it for up to 12 steps, towards 0.12 eV/Å. Atoms tagged 0 stayed where the potentials put them, and those tagged 2 moved as one body. The undoped stacks' and crystalline oxides' values were calculated beforehand in our DFT code, with the same PAW files. A threshold shift is the vacuum step of a blank, which is the same stack with a layer of HfO₂, less this stack's. The learned potential is poor for open 4f shells, so it melted La in place of Nd, and only the DFT relaxation tells the two apart. There Nd is trivalent, with its 4f electrons held in the core, so their levels are left out of the gap. In trials with P alone, no chain of bonds joined the silica to the hafnia in 3 of 16 cells. The shift of such a cell is that of two separate faces with the oxide between them, and not of a bonded gate stack.", "check_against_measurements": "This method missed its check: for six elements, differences between mean shifts were 0.32 V off, where 0.25 was allowed and predicting no change gives 0.44. That supports a large change's direction, and not its size. The other quantities are unchecked. No measured shift was compared for Nd. No measured shift was compared for P.", "limits": "There is no silicon channel, gate metal or fixed charge, and the layer was put at the interface by hand. The potentials have no explicit long-range electrostatics. PET-MAD's energies favour large dipoles more than r²SCAN's do, so it probably exaggerates differences between layers. The slab's free faces can set its gap. The melt's height is fixed by an assumed volume for each oxide, which the added thickness mostly repeats.", "note": "This is one small glass. Its step scatters from glass to glass by 0.6 to 1.2 V, depending on the layer, so only the mean of many is a prediction. A state's shares are as our DFT code divides it among the atoms, and another division would give other shares.", "caution": "Some of these results are doubtful; see the notes after them.", "zero_of_the_shifts": "The blank only adds HfO₂ to HfO₂, which should shift nothing, yet its vacuum step lies 0.26 ± 0.05 V from that of the stack with no layer, for an unknown cause. So the zero of these shifts is unsure by about that much, and those from the blank were mostly more negative than the measured ones.", "threshold_shift_of_all_cells_V": {"mean": -0.519, "standard_error": 0.081, "cells": 128, "mean_from_the_stack_with_no_layer": -0.254}, "r2SCAN": {"vacuum_step_hafnia_less_silica_eV": -0.79, "slab_gap_eV": 3.809, "highest_filled_state_shares": {"O": 0.94, "Si": 0.0, "Hf": 0.01, "Nd": 0.01, "P": 0.03}, "lowest_empty_state_shares": {"O": 0.41, "Si": 0.0, "Hf": 0.59, "Nd": 0.0, "P": 0.0}, "threshold_shift_V": -1.032, "largest_force_left_eV_per_angstrom": 0.048, "dopants": {"Nd": {"effective_coordination_number": 5.73, "oxygen_bond_angstrom": 2.411, "share_of_its_oxygens_on_Si": 0.46, "share_of_its_oxygens_on_Hf": 0.42}, "P": {"effective_coordination_number": 3.94, "oxygen_bond_angstrom": 1.536, "share_of_its_oxygens_on_Si": 0.12, "share_of_its_oxygens_on_Hf": 0.5}}, "Si_O_Si_bridges": 43, "oxygens_on_one_Si": 10, "O_O_bonds": 0}, "structure_from_the_learned_potentials": {"cell_angstrom": [10.5, 10.5, 30.0], "elements": "O O Si O O O O O O Si Si Si Si O O Si O Si O O O Si Si O O Si O O Si O O O O Si O Si Si O O Si O O O O O O O O Si O O O Si O O O O Si Si Si Si O Si Si O O O O O Si O O Hf O O Hf O Hf Hf O O O Hf Hf O O Hf O Hf O Hf O O O Hf O Hf O O O O O Hf O O O O O O O O O O O O O O O O Hf O O Hf Hf O O O Hf O O Hf Hf O O O Hf O O Hf Hf O Hf Hf Hf O Nd Nd O O O O P Nd O O O O O O O Nd O P P O O O P", "tags": "110010010100100011101110111010101001111001101001011001010110000100111010212121212121211122222212111112212222111211112111111211222211222212212122111111111111111111111111", "positions_angstrom": [[2.533, 1.181, 13.061], [4.383, 8.449, 9.976], [0.344, 5.976, 6.277], [9.718, 9.804, 5.465], [5.015, 3.074, 10.709], [4.152, 6.838, 7.964], [7.251, 0.693, 5.35], [1.386, 4.76, 11.946], [0.529, 8.757, 7.584], [7.029, 0.11, 11.407], [0.458, 9.596, 8.956], [3.5, 6.407, 6.536], [4.676, 4.616, 13.992], [6.832, 5.11, 6.827], [0.654, 3.058, 8.008], [5.507, 4.121, 6.695], [6.845, 10.408, 9.83], [9.735, 9.509, 11.585], [8.064, 5.598, 9.257], [6.113, 8.684, 7.969], [2.011, 1.495, 10.428], [4.71, 4.258, 9.638], [7.171, 5.534, 10.587], [4.323, 5.068, 6.08], [8.573, 0.08, 11.85], [8.467, 6.944, 12.887], [3.098, 9.712, 11.713], [5.189, 3.599, 8.203], [0.678, 2.074, 9.415], [5.562, 2.706, 5.823], [5.553, 3.381, 13.338], [8.28, 10.356, 7.553], [6.672, 1.597, 11.995], [6.818, 10.139, 8.236], [4.544, 0.043, 5.433], [2.029, 0.469, 11.685], [4.012, 2.696, 16.211], [6.178, 9.678, 12.39], [9.752, 9.231, 9.973], [5.759, 1.071, 5.986], [3.595, 9.379, 7.584], [3.878, 3.986, 15.24], [5.638, 5.539, 10.058], [9.48, 6.137, 7.206], [3.406, 1.451, 15.288], [8.721, 3.647, 7.557], [3.735, 7.748, 5.574], [1.748, 8.929, 9.704], [0.486, 8.895, 5.95], [10.169, 2.59, 10.507], [7.335, 4.122, 11.431], [1.92, 6.02, 6.754], [4.563, 8.34, 8.388], [3.893, 5.204, 12.666], [1.916, 9.595, 5.505], [3.225, 4.794, 10.022], [0.292, 7.362, 5.38], [2.912, 8.488, 10.671], [6.14, 3.096, 11.85], [8.717, 0.44, 6.081], [3.476, 9.358, 5.955], [0.119, 4.393, 5.798], [10.071, 3.192, 6.792], [2.729, 5.388, 11.491], [9.642, 1.796, 6.08], [0.574, 0.648, 8.58], [9.264, 5.597, 12.902], [7.532, 7.281, 14.168], [0.981, 8.303, 18.717], [8.234, 5.179, 7.694], [7.305, 6.786, 11.62], [5.866, 0.78, 7.583], [6.608, 5.957, 23.124], [8.42, 9.904, 15.01], [4.859, 7.071, 22.833], [10.051, 10.492, 19.368], [6.607, 4.584, 24.596], [7.968, 4.804, 18.651], [1.361, 3.294, 24.224], [6.403, 8.601, 20.131], [3.11, 4.584, 24.595], [6.625, 0.842, 21.069], [8.359, 8.544, 24.22], [2.842, 1.644, 19.215], [1.362, 9.799, 22.637], [1.18, 2.555, 14.57], [8.276, 2.272, 20.717], [10.015, 1.165, 20.982], [3.108, 5.957, 23.121], [3.108, 9.834, 24.596], [10.109, 0.711, 23.12], [10.109, 4.587, 24.597], [3.109, 2.144, 24.65], [6.609, 7.393, 24.649], [1.536, 7.895, 20.645], [1.36, 4.548, 22.64], [0.852, 4.686, 20.279], [8.364, 1.054, 19.072], [5.07, 7.419, 16.784], [8.693, 6.754, 19.145], [8.001, 2.227, 14.808], [8.357, 4.549, 22.641], [8.359, 3.293, 24.223], [10.37, 6.368, 21.077], [10.109, 2.145, 24.648], [3.108, 7.393, 24.646], [4.859, 1.822, 22.833], [10.109, 7.396, 24.648], [5.545, 2.187, 16.403], [9.654, 3.972, 15.247], [5.217, 9.22, 15.08], [8.357, 9.798, 22.636], [6.866, 3.177, 19.477], [8.687, 5.687, 16.937], [3.314, 9.178, 16.841], [2.544, 6.123, 20.686], [8.358, 7.073, 22.832], [6.8, 6.12, 20.958], [0.741, 5.427, 18.46], [6.89, 6.395, 16.024], [9.827, 8.924, 20.52], [3.482, 8.556, 20.305], [8.137, 7.715, 20.746], [6.609, 0.708, 23.123], [1.986, 3.101, 20.092], [0.547, 7.803, 16.161], [10.108, 9.837, 24.589], [1.36, 8.544, 24.22], [4.859, 9.795, 22.639], [1.36, 1.825, 22.833], [10.178, 6.826, 17.643], [6.607, 1.685, 18.087], [4.86, 4.546, 22.638], [6.61, 2.143, 24.649], [6.61, 9.834, 24.595], [4.86, 8.541, 24.222], [4.904, 0.858, 18.896], [8.359, 1.824, 22.832], [3.109, 0.708, 23.124], [1.314, 9.42, 16.824], [1.359, 7.073, 22.831], [4.996, 10.09, 20.537], [10.108, 5.959, 23.124], [4.86, 3.292, 24.222], [7.151, 4.485, 15.361], [5.116, 7.728, 13.019], [4.925, 6.647, 19.658], [1.351, 0.469, 18.483], [7.154, 0.009, 16.999], [6.282, 5.588, 18.0], [2.767, 7.065, 11.417], [2.023, 1.344, 14.537], [10.167, 3.58, 12.782], [9.435, 8.178, 12.415], [1.386, 0.078, 15.121], [8.013, 8.129, 16.809], [8.102, 3.129, 17.192], [5.43, 5.932, 14.494], [0.597, 10.278, 11.995], [9.631, 9.936, 17.292], [6.41, 0.671, 14.508], [9.4, 3.851, 20.026], [4.207, 8.339, 15.887], [8.302, 3.49, 15.635], [3.289, 0.687, 20.956], [3.393, 7.671, 14.798], [3.278, 2.796, 17.604], [8.311, 9.593, 16.473]]}, "structure_after_r2SCAN": {"cell_angstrom": [10.5, 10.5, 30.0], "elements": "O O Si O O O O O O Si Si Si Si O O Si O Si O O O Si Si O O Si O O Si O O O O Si O Si Si O O Si O O O O O O O O Si O O O Si O O O O Si Si Si Si O Si Si O O O O O Si O O Hf O O Hf O Hf Hf O O O Hf Hf O O Hf O Hf O Hf O O O Hf O Hf O O O O O Hf O O O O O O O O O O O O O O O O Hf O O Hf Hf O O O Hf O O Hf Hf O O O Hf O O Hf Hf O Hf Hf Hf O Nd Nd O O O O P Nd O O O O O O O Nd O P P O O O P", "tags": "110010010100100011101110111010101001111001101001011001010110000100111010212121212121211122222212111112212222111211112111111211222211222212212122111111111111111111111111", "positions_angstrom": [[2.606, 1.396, 12.89], [4.397, 8.476, 9.975], [0.344, 5.976, 6.277], [9.718, 9.804, 5.465], [4.992, 3.16, 10.7], [4.152, 6.838, 7.964], [7.251, 0.693, 5.35], [1.511, 4.823, 11.993], [0.529, 8.757, 7.584], [7.076, 0.204, 11.365], [0.458, 9.596, 8.956], [3.5, 6.407, 6.536], [4.785, 4.799, 13.887], [6.832, 5.11, 6.827], [0.654, 3.058, 8.008], [5.507, 4.121, 6.695], [6.854, 10.435, 9.813], [9.778, 9.629, 11.546], [8.094, 5.652, 9.234], [6.113, 8.684, 7.969], [2.105, 1.568, 10.29], [4.706, 4.323, 9.606], [7.165, 5.63, 10.538], [4.323, 5.068, 6.08], [8.624, 0.215, 11.782], [8.483, 7.075, 12.746], [3.144, 9.82, 11.661], [5.189, 3.599, 8.203], [0.711, 2.086, 9.397], [5.562, 2.706, 5.823], [5.612, 3.506, 13.287], [8.28, 10.356, 7.553], [6.694, 1.695, 11.923], [6.818, 10.139, 8.236], [4.544, 0.043, 5.433], [2.091, 0.589, 11.579], [4.14, 2.883, 16.009], [6.242, 9.806, 12.38], [9.744, 9.26, 9.954], [5.759, 1.071, 5.986], [3.595, 9.379, 7.584], [3.925, 4.198, 15.099], [5.651, 5.605, 9.968], [9.48, 6.137, 7.206], [3.449, 1.657, 15.137], [8.721, 3.647, 7.557], [3.735, 7.748, 5.574], [1.759, 8.95, 9.69], [0.486, 8.895, 5.95], [10.249, 2.602, 10.536], [7.335, 4.216, 11.358], [1.92, 6.02, 6.754], [4.563, 8.34, 8.388], [4.062, 5.386, 12.534], [1.916, 9.595, 5.505], [3.232, 4.901, 9.975], [0.292, 7.362, 5.38], [2.925, 8.565, 10.665], [6.158, 3.193, 11.795], [8.717, 0.44, 6.081], [3.476, 9.358, 5.955], [0.119, 4.393, 5.798], [10.071, 3.192, 6.792], [2.799, 5.498, 11.463], [9.642, 1.796, 6.08], [0.574, 0.648, 8.58], [9.238, 5.708, 12.668], [7.572, 7.459, 14.026], [1.069, 8.531, 18.468], [8.234, 5.179, 7.694], [7.27, 6.93, 11.519], [5.866, 0.78, 7.583], [6.722, 6.235, 22.847], [8.566, 10.096, 14.761], [4.973, 7.348, 22.556], [10.181, 10.728, 19.113], [6.72, 4.862, 24.319], [8.084, 5.023, 18.434], [1.474, 3.571, 23.947], [6.509, 8.836, 19.851], [3.224, 4.862, 24.318], [6.732, 1.099, 20.795], [8.473, 8.822, 23.943], [2.953, 1.869, 18.972], [1.476, 10.077, 22.36], [1.209, 2.719, 14.407], [8.398, 2.49, 20.447], [10.146, 1.412, 20.713], [3.222, 6.235, 22.844], [3.222, 10.112, 24.319], [10.223, 0.988, 22.843], [10.223, 4.865, 24.32], [3.223, 2.421, 24.373], [6.723, 7.671, 24.372], [1.668, 8.136, 20.385], [1.474, 4.826, 22.363], [0.973, 4.924, 20.016], [8.482, 1.262, 18.814], [5.196, 7.697, 16.687], [8.821, 6.977, 18.893], [8.157, 2.48, 14.516], [8.471, 4.826, 22.364], [8.473, 3.571, 23.946], [10.491, 6.61, 20.806], [10.223, 2.423, 24.371], [3.222, 7.671, 24.369], [4.973, 2.1, 22.556], [10.223, 7.674, 24.371], [5.674, 2.345, 16.115], [9.769, 4.225, 15.06], [5.333, 9.451, 14.936], [8.471, 10.076, 22.359], [6.986, 3.386, 19.223], [8.792, 5.891, 16.719], [3.44, 9.45, 16.704], [2.69, 6.373, 20.416], [8.472, 7.351, 22.555], [6.91, 6.371, 20.69], [0.881, 5.655, 18.2], [6.988, 6.606, 15.869], [9.932, 9.174, 20.27], [3.591, 8.813, 20.032], [8.257, 7.955, 20.468], [6.722, 0.986, 22.846], [2.087, 3.332, 19.83], [0.663, 8.028, 15.913], [10.222, 10.114, 24.312], [1.474, 8.821, 23.943], [4.972, 10.073, 22.362], [1.474, 2.103, 22.556], [10.3, 7.035, 17.383], [6.732, 1.896, 17.838], [4.974, 4.824, 22.361], [6.724, 2.421, 24.372], [6.723, 10.112, 24.318], [4.973, 8.819, 23.945], [5.03, 1.063, 18.623], [8.472, 2.102, 22.555], [3.222, 0.986, 22.847], [1.431, 9.626, 16.601], [1.472, 7.351, 22.554], [5.114, 10.332, 20.262], [10.222, 6.237, 22.847], [4.974, 3.57, 23.945], [7.255, 4.703, 15.154], [5.15, 7.895, 12.955], [5.051, 6.932, 19.418], [1.477, 0.699, 18.229], [7.302, 0.235, 16.725], [6.384, 5.797, 17.805], [2.771, 7.17, 11.438], [2.09, 1.54, 14.362], [10.232, 3.731, 12.717], [9.491, 8.3, 12.369], [1.474, 0.245, 14.889], [8.164, 8.354, 16.602], [8.202, 3.324, 16.947], [5.488, 6.132, 14.413], [0.655, 10.406, 11.894], [9.769, 10.174, 17.035], [6.593, 0.842, 14.353], [9.522, 4.086, 19.771], [4.337, 8.602, 15.772], [8.414, 3.713, 15.401], [3.418, 0.944, 20.698], [3.509, 7.905, 14.707], [3.496, 3.049, 17.438], [8.46, 9.806, 16.228]]}, "notes_on_the_results": {"known_limit": "Where our DFT code holds a lanthanide's 4f shell in the core, it uses pslibrary's PAW files with an added f projector. That projector was set by agreement with VASP, so a repeat in VASP isn't wholly independent. "}, "run_times": ["melt and quench of 2 cells with the learned potential PET-MAD, 64 runs (168 atoms): 2,090 to 5,038 s each on 4 vCPUs (AMD EPYC, Intel Xeon).", "r²SCAN relaxation in our DFT code, 128 runs (168 atoms): 156 to 801 s each on 16 vCPUs (AMD EPYC, Intel Xeon).", "HSE06 single point in our DFT code, 4 runs (168 atoms): 459 to 855 s each on 16 vCPUs (AMD EPYC, Intel Xeon)."]}